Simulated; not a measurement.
{"formula": "RbAlCrF6", "space_group": "Imma", "property": "electric field gradients and quadrupole couplings", "method": {"name": "r²SCAN+U (U = 1 eV on Cr)", "program": "dft", "known_error": "In our tests on 74 crystals, none a known magnet or with a U, 83 quadrupole couplings lay typically 10% from the measured ones, but small ones can be far off, and in four salts with nearly degenerate d orbitals Fe's Mössbauer splittings were mostly 1.6 to 3 times too large."}, "notes": ["The gradients are for atoms at rest. Vzz is the tensor's principal value of largest size. A coupling is the size of eQVzz/h, for the isotope's tabulated quadrupole moment Q (Stone, IAEA, INDC(NDS)-0833, 2021). A site's number counts its element's sites in the structure's order.", "The gradients are those of the magnetic state, whose order, uneven filling of the orbitals or slight distortion can give a site a gradient or an asymmetry that the structure's symmetry forbids. Where it makes a site's atoms differ, the largest is given. An NQR line leaves out the hyperfine field of that order, which would split it.", "The remaining notes are on the crystal's structure and ground state.", "In our tests on five chlorides and bromides, the gap in r²SCAN with a U was up to 1.5 eV too narrow. We have tested no fluoride, whose gap may be several eV too narrow.", "r²SCAN+U can choose the wrong magnetic order, or give one to a crystal that really has none."], "caution": "The crystal's structure or ground state is in some doubt; see the notes after the results.", "values": {"sites": {"Rb": {"Vzz_1e21_V_per_m2": 2.13, "asymmetry": 0.15, "isotope": "87Rb", "quadrupole_coupling_size_MHz": 6.89, "highest_NQR_line_MHz": 3.46}, "Al": {"Vzz_1e21_V_per_m2": 1.5, "asymmetry": 0.04, "Vzz_axis": "towards a neighbouring F", "isotope": "27Al", "quadrupole_coupling_size_MHz": 5.32, "highest_NQR_line_MHz": 1.6}, "Cr": {"Vzz_1e21_V_per_m2": 9.13, "asymmetry": 0.16, "isotope": "53Cr", "quadrupole_coupling_size_MHz": 33.1, "highest_NQR_line_MHz": 16.6}, "F1": {"Vzz_1e21_V_per_m2": 7.06, "asymmetry": 0.71}, "F2": {"Vzz_1e21_V_per_m2": 10.8, "asymmetry": 0.08}, "F3": {"Vzz_1e21_V_per_m2": 6.26, "asymmetry": 0.58}}}, "structure": {"cell": {"a": 7.098, "b": 7.209, "c": 10.043}, "sites": [["Rb", "4e", 0, 0.25, 0.6488], ["Al", "4a", 0, 0, 0], ["Cr", "4c", 0.25, 0.25, 0.25], ["F", "4e", 0, 0.25, 0.3357], ["F", "4e", 0, 0.25, 0.9869], ["F", "16j", 0.1785, 0.0103, 0.1264]], "relaxed_in": "r²SCAN+U (U = 1 eV on Cr)", "starting_structure": "a calculated one from the Alexandria database"}, "ground_state": {"method": "r²SCAN+U", "program": "dft", "energy_above_hull_meV_per_atom": 10, "magnetic_order": "ferromagnetic", "kind_of_order_is_decided_in_this_method": false}, "notes_on_the_results": {"notes": ["Among the atoms of Al, Vzz lies along 2 different directions.", "By Löwdin's projections, Al's p orbital along the axis of Vzz holds 0.37 electrons, and the two across it 0.38 each on average. These counts move charge from anions to cations, so they compare only between sites with like neighbours, and to about 0.03 electron. In our tests an imbalance of under 0.2 electron followed the gradient poorly.", "The remaining notes are on the crystal's structure and ground state.", "The lowest calculated mixture of competing phases rests on the fitted energy of Cr, with which that metal's compounds are usually off by 0.1 eV for each of its atoms, and seldom by over 0.3. Alloys and other metal-rich compounds of Cr are left out in r²SCAN+U, and one of them might lower the mixture.", "The magnetic order is undecided, since the lowest states are too close to rank with confidence.", "The gap depends on the order: in r²SCAN+U and on the same k-points, another state, with opposed spins and no net moment, has a gap that is 0.05 eV wider.", "The electrons with a U may settle in several states, and this is the lowest that a search found in this cell."]}, "run_times": {"this_property": ["r²SCAN+U single point with electric field gradients (18 atoms, 256 k-points, spin-polarised): 29 s on 16 vCPUs (Intel Xeon).", "r²SCAN+U single point (18 atoms, 256 k-points, spin-polarised): 47 s on 16 vCPUs (Intel Xeon).", "Together these used 20 vCPU-minutes."]}}